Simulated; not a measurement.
{"formula": "Ca3EuBi2O", "space_group": "I4mm", "property": "effective masses", "method": {"name": "r²SCAN+rVV10 without spin–orbit coupling or phonons, as the bare bands' conductivity masses, averaged over each edge's carriers at 300 K", "program": "The DFT code and BoltzTraP2 26.3.1", "known_error": "We have no test on magnets or on bands as narrow as its holes', whose masses depend strongly on the functional, and whose real carriers often hop as small polarons."}, "notes": ["A carrier's mass is the harmonic mean over directions.", "The distance to the next band is the least at one k-point, among the states within 0.1 eV of the edge.", "The masses are averaged over magnetic domains.", "The moments are held in their order, which a real crystal may have lost at 300 K. Another order, even of nearly the same energy, can halve or double a heavy mass.", "Values are capped at 50 mₑ. A heavier mass is only rough, and the interpolation's noise can make it far too light.", "r²SCAN+rVV10 puts europium's filled 4f states too high, so the holes here may be theirs where a real crystal's aren't.", "The remaining notes are on the crystal's structure and ground state.", "r²SCAN can make the volume of a compound of divalent Eu 5% too small.", "r²SCAN puts europium's filled 4f states too high, so the real gap may be much wider than r²SCAN's.", "With spin–orbit coupling a gap in r²SCAN+rVV10 is usually too narrow, so it needn't be nearer the real one than the gap without.", "r²SCAN+rVV10 can choose the wrong magnetic order, or give one to a crystal that really has none."], "caution": "Some of these results are doubtful; see the notes after them.", "values": {"electron_mass_mₑ": 0.18, "electron_masses_by_direction_mₑ": {"in the ab plane": 0.13, "along c": 1.2}, "electron_density_of_states_mass_mₑ": 0.24, "effective_density_of_conduction_states_at_300_K_per_cm3": 3e+18, "distance_to_the_next_conduction_band_of_its_spin_eV": 0.7, "hole_mass_mₑ": 13, "hole_masses_by_direction_mₑ": {"in the ab plane": 9.1, "along c": "over 50"}, "hole_density_of_states_mass_mₑ": 11, "effective_density_of_valence_states_at_300_K_per_cm3": 9.3e+20, "distance_to_the_next_valence_band_of_its_spin_eV": 0.0}, "structure": {"cell": {"a": 4.743, "c": 16.67}, "sites": [["Ca", "2a", 0, 0, 0], ["Ca", "4b", 0, 0.5, 0.1584], ["Eu", "2a", 0, 0, 0.3264], ["Bi", "2a", 0, 0, 0.5216], ["Bi", "2a", 0, 0, 0.7989], ["O", "2a", 0, 0, 0.1521]], "relaxed_in": "r²SCAN+rVV10", "starting_structure": "a calculated one from the Open Quantum Materials Database"}, "ground_state": {"method": "r²SCAN+rVV10", "program": "dft", "energy_above_hull_meV_per_atom": 1, "magnetic_order": "antiferromagnetic"}, "notes_on_the_results": {"notes": ["Spin–orbit coupling, which is left out, takes much of r²SCAN+rVV10's gap, so the real masses may be far from these, and even several times lighter.", "Holes: 9.11 mₑ in the ab plane and 75 along c, with a harmonic mean of 12.9. Their density-of-states mass, with all bands and valleys, is 11.1 mₑ. At the edge's own wavevector, the next band of its spin lies 0.03 eV lower. Among the states within 0.1 eV of the edge, that vertical distance falls to zero.", "HSE06 puts a band edge in another valley, so the masses may differ from these.", "The gap of these bands, 0.14 eV, is well under HSE06's, 1.11, so a light band's mass is probably too light.", "The magnetic cell is twice as large as the crystal's primitive cell. That folds the bands, so the next band can be the same one, brought from another wavevector.", "The remaining notes are on the crystal's structure and ground state.", "The crystal's relaxation moved far from the starting structure."]}, "run_times": {"this_property": ["r²SCAN+rVV10 single point with band energies, 6 runs (14 atoms, 288 k-points, spin-polarised): from 1.7 min (bands at 93 k-points) to 2.8 min (bands at 320 k-points) on 16 vCPUs (Intel Xeon), summing to 12 min.", "BoltzTraP2, band interpolation and Boltzmann transport (14 atoms, 16 bands, 515 irreducible k-points): 17 s on 4 vCPUs (AMD EPYC).", "Together these used 3.3 vCPU-hours."]}}